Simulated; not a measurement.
{"formula": "NiIrIn2", "space_group": "P4/mmm", "property": "electric field gradients and quadrupole couplings", "method": {"name": "r²SCAN", "program": "our DFT code", "known_error": "These runs use's own PAW data, which differ from the ground state's."}, "notes": ["The gradients are for atoms at rest. Vzz is the tensor's principal value of largest size. A coupling is the size of eQVzz/h, for the isotope's tabulated quadrupole moment Q (Stone, IAEA, INDC(NDS)-0833, 2021).", "Spin–orbit coupling is left out, which can move the gradients at and beside Ir and In. In our tests it moved some heavy elements' by next to nothing, and Bi's in Bi₂Se₃ by over half."], "caution": "Some of these results are doubtful; see the notes after them.", "values": {"sites": {"Ni": {"Vzz_1e21_V_per_m2": -1.44, "asymmetry": 0.0, "isotope": "61Ni", "quadrupole_coupling_size_MHz": 5.62, "highest_NQR_line_MHz": 2.81}, "Ir": {"Vzz_1e21_V_per_m2": 5.61, "asymmetry": 0.0, "Vzz_axis": "along c", "isotope": "191Ir", "quadrupole_coupling_size_MHz": 111, "highest_NQR_line_MHz": 55.4}, "In": {"Vzz_1e21_V_per_m2": -2.5, "asymmetry": 0.0, "isotope": "115In", "quadrupole_coupling_size_MHz": 46.7, "highest_NQR_line_MHz": 7.79}}}, "structure": {"cell": {"a": 3.084, "c": 6.714}, "sites": [["Ni", "1a", 0, 0, 0], ["Ir", "1b", 0, 0, 0.5], ["In", "2h", 0.5, 0.5, 0.2388]], "relaxed_in": "r²SCAN", "starting_structure": "a guess, made by putting other elements into a structure that a learned potential had relaxed, and scaling its cell"}, "ground_state": {"method": "r²SCAN", "program": "our DFT code", "energy_above_hull_meV_per_atom": 97, "magnetic_order": "none"}, "notes_on_the_results": {"notes": ["By Löwdin's projections in our DFT code, Ir's d orbitals hold 8.23 electrons, and dxy + dx²−y² − (dxz + dyz)/2 − dz² is −0.10, with z along the axis of Vzz. These counts move charge from anions to cations, so they compare only between sites with like neighbours, and to about 0.03 electron. A positive imbalance makes Vzz more positive, but uneven p orbitals, which aren't counted, often outweigh it.", "The gradient at Ir is less sure than the known error says.", "The gradient at Ni is less sure than the known error says. In our repeats of gradients over 0.3 × 10²¹ V/m² that passed our other checks, our DFT code's and VASP's sizes differed by over a quarter at 17 of 48 sites of Ni, against 4% of the sites of most other elements.", "At Ni and In, a coarser mesh of k-points may change the gradient by up to a quarter, or by 0.04 × 10²¹ V/m² where it is small."]}, "run_times": {"this_property": ["Our DFT code, r²SCAN single point with electric field gradients (4 atoms, 15,552 k-points): 52 s on 4 vCPUs (Intel Xeon).", "Our DFT code, r²SCAN single point with electric field gradients on a coarser k-mesh as a check (4 atoms, 6,084 k-points): 41 s on 4 vCPUs (Intel Xeon).", "Our DFT code, r²SCAN single point (4 atoms, 3,150 k-points): 20 s on 4 vCPUs (AMD EPYC).", "Together these used 7.5 vCPU-minutes."]}}